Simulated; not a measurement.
{"formula": "Ba2AuP2", "space_group": "C2/m", "property": "plasma frequency and Fermi velocity", "method": {"name": "r²SCAN+rVV10", "program": "The DFT code and BoltzTraP2 26.3.1", "known_error": "In our tests on 28 metals, its plasma frequencies missed the measured ones by 13% in the median and were mostly too high, most of all in the magnets Fe and FeSn, at 1.7 and 2.6 times the measured."}, "notes": ["The sums over the Fermi surface are at 300 K, without spin–orbit coupling. The plasma frequency is Drude's, unscreened. All electrons are taken to have one mean free path λ, which isn't calculated. Correlations that make electrons heavier are left out.", "The remaining notes are on the crystal's structure and ground state.", "The ground state's two gaps alone don't show whether spin–orbit coupling has inverted the bands."], "caution": "Some of these results are doubtful; see the notes after them.", "structure": {"cell": {"a": 11.718, "b": 4.401, "c": 11.198, "beta": 108.88}, "sites": [["Ba", "4i", 0.0859, 0, 0.4053], ["Ba", "4i", 0.2973, 0, 0.8526], ["Au", "4i", 0.4298, 0, 0.1751], ["P", "4i", 0.0408, 0, 0.921], ["P", "4i", 0.3466, 0, 0.3554]], "relaxed_in": "r²SCAN+rVV10", "starting_structure": "a calculated one from the Alexandria database"}, "values": {"plasma_frequency_eV": 0.48, "rms_fermi_velocity_1e5_m_per_s": 2.66, "resistivity_times_mean_free_path_1e-16_ohm_m2": 653, "lowest_plasma_frequency_eV": 0.26, "highest_plasma_frequency_eV": 0.7, "resistivity_times_mean_free_path_along_best_axis_1e-16_ohm_m2": 352, "resistivity_times_mean_free_path_along_worst_axis_1e-16_ohm_m2": null}, "ground_state": {"method": "r²SCAN+rVV10", "program": "dft", "energy_above_hull_meV_per_atom": 51, "magnetic_order": "none"}, "notes_on_the_results": {"notes": ["The plasma frequency is 0.70 eV along b, 0.37 at 7° from the normal to the ab plane and 0.26 at 7° from a, with a root mean square of 0.48. On their own k-mesh, these sums have 0.035 states per eV and atom at the Fermi level.", "The resistivity times λ is 352 × 10⁻¹⁶ Ω m² along b, 868 at 4° from the normal to the ab plane and 1700 at 4° from a, with a harmonic mean of 653. A product of over 999 isn't given as a value, since it is only rough, and the k-mesh's noise can make it far too low.", "A check of the slopes at some points suggests that the interpolation makes the plasma frequency about 4% too low.", "In this method it has few carriers, whose number rests on a slight overlap of the bands, so these figures are only rough.", "The remaining notes are on the crystal's structure and ground state.", "The ground state's bands, in r²SCAN+rVV10, touch or overlap only slightly, and that functional can close a real gap."]}, "run_times": {"this_property": ["r²SCAN+rVV10 single point with band energies, 17 runs (10 atoms, 180 k-points): from 13 s (bands at 216 k-points) to 1.7 min (bands at 2,080 k-points) on 16 vCPUs (Intel Xeon), summing to 15 min.", "BoltzTraP2, band interpolation and Boltzmann transport, 4 runs (10 atoms, 3 bands): from 3 s (82 irreducible k-points) to 8 s (1,566 irreducible k-points) on 4 vCPUs (Intel Xeon), summing to 17 s.", "BoltzTraP2, band interpolation and Boltzmann transport, 2 runs (10 atoms, 3 bands): 35 s (4,302 irreducible k-points) and 6.7 min (12,475 irreducible k-points) on 32 vCPUs.", "Together these used 7.9 vCPU-hours."]}}